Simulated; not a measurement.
{"title": "A matched pair for the selective deposition of Ru: Ru(EtCp)₂, with EtI as the inhibitor, on Ru(0001) and on Si₃N₄", "precursor": "Ru(EtCp)₂ [bis(ethylcyclopentadienyl)ruthenium]", "inhibitor": "EtI [iodoethane]", "series": ["Selective deposition: Ru(EtCp)₂ [bis(ethylcyclopentadienyl)ruthenium], after each inhibitor, on two surfaces. The first is bare Ru(0001), and the second is amorphous Si₃N₄ with 4.3 NH₂ and 4.3 NH per nm²"], "method": "Plane-wave PAW DFT, on periodic slabs. Learned potentials quenched any glass and proposed the poses and paths, and r²SCAN+rVV10 refined the lowest, so it gives the structures, bond lengths and charges. The other functionals' energies are single points on those structures, with hybrids only where the slab has a gap. A lower pose or path may exist, and only a few sorts of first reaction were searched. On a layer those were up to three sorts at what is left of the surface, and one attack on the inhibitor.", "known_errors": "Such calculations failed our test of whether they predict a measured selectivity. A kinetic rule, which we fixed beforehand, turned their energies into a call of growth on one surface, on the other, or with no selectivity. It was right for 22 of 50 published cases (44%), where always saying “no selectivity” is right for 25. Of the 25 selective cases it got 6 and had 3 backwards, and it called 9 of the other 25 selective. Where all the functionals agreed it was right for 19 of 38. On 24 further cases it got 11, as does that same guess. This tests the slabs, the energies and that rule together, and says nothing of any one energy's accuracy. The simpler comparisons of rates that are given here weren't tested themselves, and neither they nor the methods' agreement should be read as a forecast of whether or where a film grows. Each surface is one small, ideal patch, which is taken to stay as it is. A rate is that of the most reactive site that was found, however scarce, so a face with few such sites can seem as reactive as one with many. Steps, grain boundaries, dirt, later reactions, the precursor's decomposition in the gas and the growth of nuclei are left out, so a ratio of first steps' rates isn't a film's selectivity. This method's transition states missed our check against measurements: r²SCAN+rVV10 put 18 of 19, mostly of small molecules on silicon and metals, lower against the gas than experiments do, and was off by 0.38 eV on average (76% of their mean size, or 3.7 decades in a rate at 250 °C), and rev-vdW-DF2 by 0.30 eV (59%). A second check judged r²SCAN+rVV10's mean errors by pass marks that we fixed beforehand. Its measurements are mostly of small molecules, and its desorptions mostly of weakly bound ones, near 200 K. The 55 free-energy barriers to desorption from metals were 22% off, mostly too high, which passes, but is no better than guessing one value for all (rev-vdW-DF2 was 30% off, mostly too low, and misses). Without Au and Ag r²SCAN+rVV10's error is 32%, which would miss. The 31 on bare oxides and graphite were 18% off, which passes (rev-vdW-DF2 was 29% off, and misses). The 20 prefactors of desorption were 1.5 decades off, mostly too high, which only just passes, but is no better than guessing one value for all. The 16 free-energy barriers to a first reaction on metals were 26% off, mostly too low, which misses (rev-vdW-DF2 was 26% off, mostly too low, and misses). The 14 free-energy barriers to a layer's decomposition on metals were 51% off, mostly too high, which misses, and is no better than guessing one value for all (rev-vdW-DF2 was 50% off, and misses). The worst was four times too high, in a perfect layer that left its fragments no free site, and 3 more layers gave no value. The 10 chances that a precursor reacts at a collision were 4.2 decades off, too high in 8, which misses, and is no better than guessing one value for all (rev-vdW-DF2 was 4.0 decades off, too high in 8, and misses). About half of those references are our estimates from the dose that saturates a face, whereas the calculation is for its best site. The 12 chances that H₂ or CH₄ reacts at a collision with a metal were 1.6 decades off, too high in 12, which passes (rev-vdW-DF2 was 1.0 decades off, too high in 10, and passes). The 43 full layers' densities were 27% off, which misses. On metals the outcome was right for 42 of 43 molecules that react on heating, and 18 of 27 that leave whole, which misses. Another 5 of its slowest cases hadn't ended. No rate was checked for a precursor of Mo, Ru or Hf, on a native oxide, or for any precursor on a layer. The Si₃N₄ slab isn't in its lowest form. The values here count from the slab as it was prepared, unless they say otherwise.", "definitions": "Energies are electronic ones, in eV, with no zero-point term. A binding energy, a top and a reaction energy count from the surface and the molecule apart, and are negative where they lie lower. A reaction's top is its highest saddle, or what stands in for one, and its products may lie higher still. Its barrier is that top above the whole molecule's bound state, as it's given. No barrier was searched between that state and the gas or a path's start, so the desorption barrier is taken as the binding's size. A reaction's values are those of the site where its path was followed, and its product may lie lower at another. A table of the fastest reaction's rates takes each method's own fastest at each temperature. But on a layer each reaction's way in from the gas was followed too, and gives the top where it's the harder step. A star marks what is bound to the surface, and ·H a molecule or ligand that has taken up a hydrogen.", "rates": {"about": "Rates are by transition-state theory, from each named method's energies on r²SCAN+rVV10's structures, with a value for each temperature. The spread is the range of the methods' logarithms. rev-vdW-DF2 and optB88-vdW are close kin, so their agreement shows little. Gases are ideal, with their translation, rigid rotation, symmetry number and spin. Calculated vibrations are r²SCAN+rVV10's harmonic ones, of the whole molecule and of the surface's light atoms that it engages. A small imaginary one counts as real, and any under 50 cm⁻¹ is raised to that. Estimated vibrations come from a rule of ours, which turns a gas's rigid motions into soft vibrations and is fitted to calculated ones, so their prefactors are only typical ones. On 919 calculated states, most of them outside that fit, it misses the free energy's thermal part by 12% on average (about 13-fold in a rate at 280 °C), and by far more with bulky ligands, so it's shifted to match a like calculated state where there is one. For a bulky precursor that is bonded or reacting on an insulator's layer, that shift instead comes from fits of ours to how tightly its structure is held, made on about 4,000 calculated states. With each face left out in turn, they miss those states' thermal part by 5% on average (about threefold in a rate at 250 °C). They're less sure in the most crowded states, and at a top that is no saddle. On a conductor's layer the same fits are used, and are less sure, since they were made on insulators. They're corrected there by half of their mean miss on the clean face, for that precursor or else for others. Every site is taken to cover 0.2 nm², to match the calculated one, to ignore its neighbours and to trap each molecule that strikes it while it's empty. Desorption follows from that by detailed balance. “At once” marks a constant over kT/h, about 10¹³ s⁻¹, where this theory fails and no spread is given. A reaction's rate is how fast an unreacted site is converted for good, if that were its only reaction. A product can fall back until its by-product leaves, or until a further step uses it up, which is assumed to take a second. Only the time that a site spends unreacted is counted, so a rate can exceed that step's. An H atom that splits off an arriving molecule on a metal is assumed not to return. The rate includes the wait for a molecule, so it can't exceed the collisions, and methods that all reach that limit may still differ on the barrier. Tunnelling, other conformers and a weakly bound molecule's free gliding are left out, so the spread isn't the whole error. These are single steps on an ideal face, and not rates of growth.", "celsius": [150, 250, 350], "pressures_Pa": {"precursor": 10, "inhibitor": 100}}, "surfaces": {"Ru(0001)": {"is": "bare Ru(0001)", "work_function_eV": {"r²SCAN+rVV10": 5.15}}, "Si₃N₄": {"is": "amorphous Si₃N₄ with 4.3 NH₂ and 4.3 NH per nm²", "note": "This is one patch of 1.2 nm² of one glass, whose sites differ from each other and from other patches'. Its top has tetrahedra that share an edge, which may be unusually reactive.", "slab's_band_edges_from_the_vacuum_eV": {"r²SCAN+rVV10": {"highest_filled": -4.53, "lowest_empty": -0.76}, "HSE06-D3(BJ)": {"highest_filled": -5.15, "lowest_empty": -0.75}}}}, "precursor_on_the_clean_surfaces": {"Ru(0001)": {"cell": "1.01 nm², 64 atoms before the gas, 3×3 k-points and 510 eV", "doubts": ["Some of these results are doubtful; see the notes after them."], "whole_molecule": {"held_by": "3 bonds between its Ru and the face's Ru and 5 bonds between its C and the face's Ru", "shortest_distances_Å": {"its Ru to the face's Ru": 2.56, "its C to the face's Ru": 2.14}, "its_most_stretched_bond": "Ru–C, by 114%", "bader_charge_of_the_bound_molecule_e": -0.38, "binding_energy_eV": {"r²SCAN+rVV10": -3.15, "rev-vdW-DF2": -2.7, "optB88-vdW": -2.62, "spread": "0.53 eV (17%)"}, "vibrations": "calculated", "desorption": {"log10_prefactor_per_second_at_250_C": 18.1, "log10_rate_constant_per_second": {"r²SCAN+rVV10": [-20.3, -13.0, -8.0], "rev-vdW-DF2": [-15.0, -8.6, -4.3], "optB88-vdW": [-14.0, -7.9, -3.7], "spread": [6.3, 5.1, 4.3]}}}, "fastest_reaction_by_r²SCAN+rVV10_at_250_C": {"equation": "Ru(EtCp)₂ → C₁₄H₁₇Ru* + H*, by C–H scission", "doubts": ["Its top is the highest structure on the lowest way through all that DFT's search calculated, and may be no true saddle.", "Some of these results are doubtful; see the notes after them."], "sort": "scission of one of its C–H bonds", "lengths_at_its_top_Å": {"C–H, parting": 1.44}, "bader_charge_of_the_gas's_atoms_at_its_end_e": -0.59, "barrier_eV": {"r²SCAN+rVV10": 0.21, "rev-vdW-DF2": 0.18, "optB88-vdW": 0.22, "spread": "0.04 eV (19%)"}, "reaction_energy_eV": {"r²SCAN+rVV10": -3.94, "rev-vdW-DF2": -3.44, "optB88-vdW": -3.31, "spread": "0.63 eV (16%)"}, "vibrations": "calculated", "log10_prefactor_per_second_at_250_C": 13.0, "notes_on_the_results": {"doubts": ["An approximate top stands in for its transition state, so its rate is rough.", "On its path the molecule comes near its periodic image, so the values include that contact."]}}, "log10_rate_of_the_fastest_reaction_per_site_per_second": {"r²SCAN+rVV10": [4.2, 4.1, 4.1], "rev-vdW-DF2": [4.2, 4.1, 4.1], "optB88-vdW": [4.2, 4.1, 4.1], "spread": [0.0, 0.0, 0.0]}, "other_reactions": [{"equation": "Ru(EtCp)₂ → Ru(EtCp)* + EtCp*", "no_result": "DFT followed it, but its top, its product or its rate was unsound, so its values are left out. As calculated it wasn't clearly faster than those that are given, though it might be."}], "notes_on_the_results": {"doubts": ["The bound molecule comes within 2.3 Å of its periodic image, so its energy includes that contact.", "The bound molecule has a bond far longer than in the gas (Ru–C, by 114%), so it's only loosely called whole. Its binding, and the barriers that count from it, are those of a molecule that has already opened or partly come apart."]}}, "Si₃N₄": {"cell": "1.16 nm², 105 atoms before the gas, 1×1 k-points and 510 eV", "doubts": ["Some of these results are doubtful; see the notes after them."], "whole_molecule": {"held_by": "no bond or hydrogen bond, going by distances", "shortest_distances_Å": {"its H to the face's Si": 2.65}, "bader_charge_of_the_bound_molecule_e": -0.01, "binding_energy_eV": {"r²SCAN+rVV10": -0.91, "rev-vdW-DF2": -0.8, "optB88-vdW": -1.08, "HSE06-D3(BJ)": -1.05, "ωB97M-V": -1.04, "spread": "0.28 eV (31%)"}, "vibrations": "calculated", "desorption": {"log10_prefactor_per_second_at_250_C": 17.6, "log10_rate_constant_per_second": {"r²SCAN+rVV10": [8.0, 9.8, 11.0], "rev-vdW-DF2": [9.3, 10.9, 12.0], "optB88-vdW": [6.0, 8.2, 9.7], "HSE06-D3(BJ)": [6.3, 8.5, 9.9], "ωB97M-V": [6.5, 8.6, 10.0], "spread": [3.3, 2.7, 2.3]}}}, "fastest_reaction_by_r²SCAN+rVV10_at_250_C": {"equation": "N–H* + Ru(EtCp)₂ → N–Ru(EtCp)* + EtCpH", "doubts": ["Some of these results are doubtful; see the notes after them."], "sort": "exchange of its EtCp with the face's N–H", "lengths_at_its_top_Å": {"N–H, parting": 1.43, "H–C, forming": 1.29, "Ru–N, forming": 2.11}, "barrier_eV": {"r²SCAN+rVV10": 2.53, "rev-vdW-DF2": 2.42, "optB88-vdW": 2.37, "HSE06-D3(BJ)": 2.73, "ωB97M-V": 3.03, "spread": "0.66 eV (26%)"}, "reaction_energy_with_the_by_product_in_the_gas_eV": {"r²SCAN+rVV10": 1.74, "rev-vdW-DF2": 1.67, "optB88-vdW": 1.47, "HSE06-D3(BJ)": 1.69, "ωB97M-V": 1.82, "spread": "0.35 eV (20%)"}, "desorption_barrier_of_the_by_product_eV": {"r²SCAN+rVV10": 0.66, "rev-vdW-DF2": 0.56, "optB88-vdW": 0.74, "HSE06-D3(BJ)": 0.54, "ωB97M-V": 0.48, "spread": "0.26 eV (39%)"}, "vibrations": "calculated", "log10_prefactor_per_second_at_250_C": 12.3, "notes_on_the_results": {"doubts": ["A stretch of its way has no located saddle, and a higher one may lie there.", "A path with a saddle 0.18 eV lower was passed over, for its poorer product or its other stages."]}}, "log10_rate_of_the_fastest_reaction_per_site_per_second": {"r²SCAN+rVV10": [-20.0, -16.4, -14.0], "rev-vdW-DF2": [-20.1, -16.5, -14.1], "optB88-vdW": [-16.2, -13.4, -11.4], "HSE06-D3(BJ)": [-20.8, -17.1, -14.5], "ωB97M-V": [-24.4, -20.1, -17.0], "spread": [8.2, 6.7, 5.6]}, "notes_on_the_results": {"doubts": ["The bound molecule comes within 2.7 Å of its periodic image, so its energy includes that contact."]}}}, "inhibitor_on_the_clean_surfaces": {"Ru(0001)": {"cell": "1.01 nm², 64 atoms before the gas, 3×3 k-points and 510 eV", "whole_molecule": {"held_by": "3 bonds between its I and the face's Ru", "shortest_distances_Å": {"its I to the face's Ru": 2.68}, "its_most_stretched_bond": "C–I, by 4%", "bader_charge_of_the_bound_molecule_e": 0.11, "binding_energy_eV": {"r²SCAN+rVV10": -1.62, "rev-vdW-DF2": -1.41, "optB88-vdW": -1.37, "spread": "0.25 eV (15%)"}, "vibrations": "calculated", "desorption": {"log10_prefactor_per_second_at_250_C": 16.3, "log10_rate_constant_per_second": {"r²SCAN+rVV10": [-2.1, 1.5, 3.8], "rev-vdW-DF2": [0.5, 3.5, 5.5], "optB88-vdW": [0.9, 3.9, 5.9], "spread": [3.0, 2.4, 2.1]}}}, "fastest_reaction_by_r²SCAN+rVV10_at_250_C": {"equation": "EtI → C₂H₄* + I* + H*, in which further bonds part too", "doubts": ["Some of these results are doubtful; see the notes after them."], "sort": "scission of one of its C–H bonds", "lengths_at_its_top_Å": {"C–H, parting": 1.17}, "bader_charge_of_the_gas's_atoms_at_its_end_e": -0.84, "barrier_eV": {"r²SCAN+rVV10": 0.14, "rev-vdW-DF2": 0.12, "optB88-vdW": 0.13, "spread": "0.02 eV (14%)"}, "top_eV": {"r²SCAN+rVV10": -1.48, "rev-vdW-DF2": -1.29, "optB88-vdW": -1.24, "spread": "0.24 eV (16%)"}, "reaction_energy_eV": {"r²SCAN+rVV10": -3.89, "rev-vdW-DF2": -3.39, "optB88-vdW": -3.15, "spread": "0.74 eV (19%)"}, "vibrations": "calculated", "log10_prefactor_per_second_at_250_C": 13.6, "notes_on_the_results": {"doubts": ["Another proposed path, which might be lower, came to nothing in DFT.", "Bonds other than its own changed too, and the energies include that.", "Its reaction energy is that of a lower form of the product, to which no way was calculated."]}}, "log10_rate_of_the_fastest_reaction_per_site_per_second": {"r²SCAN+rVV10": [5.3, 5.3, 5.2], "rev-vdW-DF2": [5.3, 5.3, 5.2], "optB88-vdW": [5.3, 5.3, 5.2], "spread": [0.0, 0.0, 0.0]}, "other_reactions": [{"equation": "EtI → I* + C₂H₅*", "r²SCAN+rVV10": {"reaction_energy_eV": -3.34}}]}, "Si₃N₄": {"cell": "1.16 nm², 105 atoms before the gas, 1×1 k-points and 510 eV", "whole_molecule": {"held_by": "no bond or hydrogen bond, going by distances", "shortest_distances_Å": {"its I to the face's H": 2.89}, "bader_charge_of_the_bound_molecule_e": -0.01, "binding_energy_eV": {"r²SCAN+rVV10": -0.6, "rev-vdW-DF2": -0.52, "optB88-vdW": -0.65, "HSE06-D3(BJ)": -0.71, "ωB97M-V": -0.62, "spread": "0.19 eV (32%)"}, "vibrations": "calculated", "desorption": {"log10_prefactor_per_second_at_250_C": 16.4, "log10_rate_constant_per_second": {"r²SCAN+rVV10": [10.5, 11.7, 12.4], "rev-vdW-DF2": [11.4, 12.4, 13.0], "optB88-vdW": [9.9, 11.1, 12.0], "HSE06-D3(BJ)": [9.2, 10.6, 11.5], "ωB97M-V": [10.2, 11.4, 12.2], "spread": [2.2, 1.8, 1.5]}}}, "fastest_reaction_by_r²SCAN+rVV10_at_250_C": {"equation": "N–H* + EtI → N–C₂H₅* + HI", "sort": "exchange of its I with the face's N–H", "lengths_at_its_top_Å": {"N–H, parting": 1.01, "C–I, parting": 2.81, "H–I, forming": 2.98, "C–N, forming": 2.2}, "barrier_eV": {"r²SCAN+rVV10": 1.23, "rev-vdW-DF2": 1.17, "optB88-vdW": 1.17, "HSE06-D3(BJ)": 1.38, "ωB97M-V": 1.48, "spread": "0.31 eV (25%)"}, "top_eV": {"r²SCAN+rVV10": 0.63, "rev-vdW-DF2": 0.65, "optB88-vdW": 0.52, "HSE06-D3(BJ)": 0.67, "ωB97M-V": 0.85, "spread": "0.33 eV (52%)"}, "reaction_energy_with_the_by_product_in_the_gas_eV": {"r²SCAN+rVV10": 0.26, "rev-vdW-DF2": 0.22, "optB88-vdW": 0.2, "HSE06-D3(BJ)": 0.2, "ωB97M-V": 0.18, "spread": "0.08 eV (31%)"}, "vibrations": "calculated", "log10_prefactor_per_second_at_250_C": 12.7}, "log10_rate_of_the_fastest_reaction_per_site_per_second": {"r²SCAN+rVV10": [-7.1, -5.5, -4.4], "rev-vdW-DF2": [-7.4, -5.7, -4.6], "optB88-vdW": [-5.8, -4.5, -3.5], "HSE06-D3(BJ)": [-7.7, -6.0, -4.8], "ωB97M-V": [-9.8, -7.7, -6.2], "spread": [4.0, 3.2, 2.7]}}}, "inhibitor_layers": {"Ru(0001)": {"form": "a layer of C₂H₄ and I from EtI, held by C–Ru bonds (EtI → C₂H₄* + I* + ½ H₂)", "doubts": ["Some of these results are doubtful; see the notes after them."], "molecules_in_the_cell": 4, "molecules_per_nm2": 2.5, "height_Å": 2.7, "bonds_to_the_face_of_its_largest_fragment": {"C–Ru": {"for_each_molecule": 4.0, "mean_Å": 2.29}}, "share_of_the_face_hidden_from_above": 0.78, "widest_opening_from_above_Å": 2.9, "widest_opening_with_one_missing_Å": 5.2, "energy_of_adding_the_first_eV": {"r²SCAN+rVV10": -3.25, "rev-vdW-DF2": -2.88, "optB88-vdW": -2.7, "spread": "0.55 eV (17%)"}, "notes_on_the_results": {"doubts": ["A lone molecule's first product reacted further as DFT relaxed it, and the layer is of what it became. In a crowded layer that might not happen."]}}, "Si₃N₄": {"form": "a layer of C₂H₅ from EtI, held by C–N bonds, in place of some of the face's H (EtI + H* → C₂H₅* + HI)", "molecules_in_the_cell": 6, "molecules_per_nm2": 5.2, "height_Å": 2.8, "bonds_to_the_face": {"C–N": {"for_each_molecule": 1.0, "mean_Å": 1.46}}, "share_of_the_face_hidden_from_above": 0.79, "widest_opening_from_above_Å": 2.7, "widest_opening_with_one_missing_Å": 3.1, "face's_protons_left_in_the_cell": {"N–H": 9}, "energy_of_adding_the_first_eV": {"r²SCAN+rVV10": 0.18, "rev-vdW-DF2": 0.14, "optB88-vdW": 0.08, "HSE06-D3(BJ)": 0.11, "ωB97M-V": 0.08, "spread": "0.10 eV (56%)"}, "notes_on_the_results": {"doubts": ["By r²SCAN+rVV10 this form wouldn't be taken up in 100 s at 100 Pa and then stay for a second, between 100 and 300 °C, so the layer may not form.", "At 200 °C, with the inhibitor at 100 Pa and what it gives off at 0.1 Pa, this layer's free energy is about 0.3 eV a cell above that of a layer of 1 molecule, by r²SCAN+rVV10 and a lone molecule's thermal terms. So it would fill only with more of the inhibitor, or less of that gas."]}}}, "precursor_on_a_full_layer": {"Ru(0001)": {"cell": "1.57 nm², with 128 atoms in the slab and its layer, 2×2 k-points and a cutoff of 510 eV", "not_searched": ["The clean face's reaction Ru(EtCp)₂ → Ru(EtCp)* + EtCp* wasn't searched here."], "whole_molecule": {"held_by": "no bond or hydrogen bond, going by distances", "shortest_distances_Å": {"its H to an inhibitor's I": 3.12}, "height_of_its_Ru_above_the_undisturbed_layer's_highest_heavy_atom_Å": 3.3, "bader_charge_of_the_bound_molecule_e": -0.04, "binding_energy_eV": {"r²SCAN+rVV10": -0.98, "rev-vdW-DF2": -0.8, "optB88-vdW": -1.05, "spread": "0.25 eV (26%)"}, "vibrations": "estimated", "desorption": {"log10_prefactor_per_second_at_250_C": 18.2, "log10_rate_constant_per_second": {"r²SCAN+rVV10": [7.9, 9.9, 11.2], "rev-vdW-DF2": [10.0, 11.6, 12.7], "optB88-vdW": [7.0, 9.2, 10.6], "spread": [3.0, 2.4, 2.1]}}}, "fastest_reaction_by_r²SCAN+rVV10_at_250_C": {"equation": "Ru(EtCp)₂ → C₁₄H₁₇Ru* + H*, by C–H scission", "doubts": ["Some of these results are doubtful; see the notes after them."], "sort": "scission of one of its C–H bonds", "lengths_at_its_top_Å": {"C–H, parting": 1.65}, "barrier_eV": {"r²SCAN+rVV10": 1.36, "rev-vdW-DF2": 1.4, "optB88-vdW": 1.55, "spread": "0.19 eV (14%)"}, "reaction_energy_eV": {"r²SCAN+rVV10": -0.1, "rev-vdW-DF2": 0.16, "optB88-vdW": 0.0, "spread": "0.26 eV (260%)"}, "vibrations": "estimated", "log10_prefactor_per_second_at_250_C": 13.1, "notes_on_the_results": {"doubts": ["By r²SCAN+rVV10 at 250 °C its H could return within a second, so its rate holds only if that H is carried off.", "The search moved inhibitors by up to 1.6 Å across the face, and the energies include that. No barrier to those moves was calculated, so the layer may block more than this shows."]}}, "log10_rate_of_the_fastest_reaction_per_site_per_second": {"r²SCAN+rVV10": [-4.3, -3.7, -3.3], "rev-vdW-DF2": [-6.8, -5.8, -5.0], "optB88-vdW": [-5.7, -4.9, -4.3], "spread": [2.5, 2.1, 1.7]}}, "Si₃N₄": "It wasn't calculated, since this layer isn't shown to stay at any of these temperatures, by any of the methods."}, "precursor_on_a_layer_with_one_molecule_missing": {"Ru(0001)": {"cell": "1.57 nm², with 121 atoms in the slab and its layer, 2×2 k-points and a cutoff of 510 eV", "not_searched": ["No further reaction was searched, since in the learned potential the precursor reacts freely with the face itself."], "whole_molecule": {"held_by": "bonding of its C to the face's Ru", "shortest_distances_Å": {"its C to the face's Ru": 2.4}, "height_of_its_Ru_above_the_undisturbed_layer's_highest_heavy_atom_Å": 2.0, "bader_charge_of_the_bound_molecule_e": -0.07, "binding_energy_eV": {"r²SCAN+rVV10": -1.35, "rev-vdW-DF2": -0.99, "optB88-vdW": -1.11, "spread": "0.36 eV (27%)"}, "vibrations": "estimated", "desorption": {"log10_prefactor_per_second_at_250_C": 17.8, "log10_rate_constant_per_second": {"r²SCAN+rVV10": [2.1, 5.1, 7.1], "rev-vdW-DF2": [6.4, 8.6, 10.0], "optB88-vdW": [4.9, 7.4, 9.1], "spread": [4.3, 3.5, 2.9]}}}, "fastest_reaction_by_r²SCAN+rVV10_at_250_C": {"equation": "Ru(EtCp)₂ → C₁₄H₁₇Ru* + H*, by C–H scission", "sort": "scission of one of its C–H bonds", "lengths_at_its_top_Å": {"C–H, parting": 1.52}, "barrier_eV": {"r²SCAN+rVV10": 0.23, "rev-vdW-DF2": 0.25, "optB88-vdW": 0.28, "spread": "0.05 eV (22%)"}, "top_eV": {"r²SCAN+rVV10": -1.12, "rev-vdW-DF2": -0.74, "optB88-vdW": -0.83, "spread": "0.38 eV (34%)"}, "reaction_energy_eV": {"r²SCAN+rVV10": -1.94, "rev-vdW-DF2": -1.53, "optB88-vdW": -1.58, "spread": "0.41 eV (21%)"}, "vibrations": "estimated", "log10_prefactor_per_second_at_250_C": 12.6}, "log10_rate_of_the_fastest_reaction_per_site_per_second": {"r²SCAN+rVV10": [4.2, 4.1, 4.1], "rev-vdW-DF2": [4.2, 4.1, 4.1], "optB88-vdW": [4.2, 4.1, 4.1], "spread": [0.0, 0.0, 0.0]}}, "Si₃N₄": "It wasn't calculated, since this layer isn't shown to stay at any of these temperatures, by any of the methods."}, "comparison": {"about": "These are calculated steps on ideal slabs, and no forecast of whether or where a film grows, even where the methods agree. A rule that we built on such steps called 22 of 50 published cases of selective deposition rightly (44%), where always saying “no selectivity” gets 25. What follows comes from the same states as the rates above. The precursor's uptake is how often an empty site gains it for at least a second. Where the bound molecule stays that long, every collision is assumed to count, less any that a calculated saddle before that state turns back. Otherwise it's the collisions times the chance of its likeliest reaction that leaves its central atom there. It has a range where a product can fall back or carry that atom off, or where the whole molecule, if it ignored its neighbours, would fill most sites but leaves within a second, as the further step that uses that state up takes a second or no time. Where r²SCAN+rVV10 has a by-product leave within that second, its calculated exit is the further step, and gives no range. By our own criterion the inhibitor stays where a lone molecule takes the layer's form within 100 s at 100 Pa, and then can't return to the gas within a second. A form that loses an H to a metal, or an acidic one to a bare metallic nitride's N or a metal's adsorbed O (whose hop to the metal is assumed), stays instead unless it's over 0.2 eV uphill in free energy, with that H adsorbed or gone as H₂ at 0.1 Pa, and always where we lack the H's energy. The layer is then taken to be complete, unless heat removes one of its molecules, or takes one over the top of a scission on a metal (other than a β hydrogen's), within a second, which may only thin it, and the precursor then has no rate. Nor has it where a form that wouldn't last crosses such a top, or loses one of two fragments other than H, sooner than it returns to the gas. Otherwise, where no form stays the surface is taken to be clean, though a few molecules may still break there, and where only another form does, whose layer wasn't calculated, the precursor has no rate. A layer is full by our own cut-off on what a further molecule gains, and a missing molecule's site is as it was before the inhibitor came. Further bonds, cross-links and reactions of a molecule's leftover ligands are left out, and only a few sorts of loss were searched. A form that has given off a by-product is assumed not to return, though on a hydroxylated oxide it might, by taking a neighbouring OH's proton.", "the_inhibitor's_fate": {"Ru(0001)": {"note": "These leave out its decomposition, which has no calculated rate.", "r²SCAN+rVV10": ["stays as fragments unless it decomposes", "stays as fragments unless it decomposes", "stays as fragments unless it decomposes"], "rev-vdW-DF2": ["stays as fragments unless it decomposes", "stays as fragments unless it decomposes", "stays as fragments unless it decomposes"], "optB88-vdW": ["stays as fragments unless it decomposes", "stays as fragments unless it decomposes", "stays as fragments unless it decomposes"]}, "Si₃N₄": {"r²SCAN+rVV10": ["reacts too slowly to stay", "reacts too slowly to stay", "reacts too slowly to stay"], "rev-vdW-DF2": ["reacts too slowly to stay", "reacts too slowly to stay", "reacts too slowly to stay"], "optB88-vdW": ["reacts too slowly to stay", "reacts too slowly to stay", "reacts too slowly to stay"], "HSE06-D3(BJ)": ["reacts too slowly to stay", "reacts too slowly to stay", "reacts too slowly to stay"], "ωB97M-V": ["reacts too slowly to stay", "reacts too slowly to stay", "reacts too slowly to stay"]}}, "log10_of_the_precursor's_uptake_on_Ru(0001)_over_that_on_Si₃N₄": {"without the inhibitor": {"r²SCAN+rVV10": [24.2, 20.6, 18.1], "rev-vdW-DF2": [24.3, 20.7, 18.2], "optB88-vdW": [20.4, 17.5, 15.5], "spread": [3.9, 3.2, 2.7]}}, "at_250_C": {"the inhibitor": "By r²SCAN+rVV10, on Ru(0001) the inhibitor stays as fragments unless it decomposes, and on Si₃N₄ it reacts too slowly to stay. On Ru(0001) the layer is of what a lone molecule went on to become (EtI → C₂H₄* + I* + ½ H₂) after scission of one of its C–H bonds, which might not happen in a crowd. On Ru(0001) one more molecule would still lower the free energy, by about 0.3 eV, so a real layer may be denser, and may block better. On Ru(0001) no rate is given for the layer's loss by heat or H₂. The film's own surface is like Ru(0001), so in this model further doses of the inhibitor would fare on the film as they do there.", "without the inhibitor": "By r²SCAN+rVV10, on Ru(0001) the precursor binds by 3.2 eV and stays, and is assumed to be taken up at every collision, which is an upper limit, as any barrier on its way in is left out. On Ru(0001) its bound state already has a bond far longer than in the gas, and so is partly reacted. On Si₃N₄ the precursor is taken up by reacting (N–H* + Ru(EtCp)₂ → N–Ru(EtCp)* + EtCpH), at under 10^-10 s⁻¹. On Si₃N₄ part of that reaction's way has no calculated top, so the rate may be too high. On Si₃N₄ that reaction may have an easier way than the one that is given, so the rate may be too low. Its calculated uptake is at least tenfold faster on Ru(0001) by all 3 methods."}}, "run_times": {"about": "Measured hours of all the calculations that this pair draws on, most of which other records share. A card is a GPU.", "programs": ["dft", "dft", "PET-MAD-S 1.6.0", "simple-dftd3 1.7"], "r²SCAN+rVV10": {"core_hours": 1377.29, "card_hours": 0.31}, "rev-vdW-DF2": {"core_hours": 116.19}, "optB88-vdW": {"core_hours": 150.52}, "HSE06-D3(BJ)": {"core_hours": 9.97, "card_hours": 0.04}, "ωB97M-V": {"core_hours": 28.44, "card_hours": 0.07}, "searches, and other runs": {"core_hours": 368.27, "card_hours": 0.21}}}